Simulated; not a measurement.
{"material": "amorphous Al₀.₅Sn₀.₅O₁.₅N₀.₁₇ on 4H-SiC", "family": "amorphous insulators on GaN and silicon carbide", "design": {"channel": "4H-SiC", "host": "Sn", "guest": "Al", "share": 0.5, "nitrogen": 0.1}, "what": "one cell of amorphous Al₀.₅Sn₀.₅O₁.₅N₀.₁₇", "formula": "Al22Sn22N8O65", "method": "Quenched from the melt with the learned potential PET-MAD, which also gave the vibrations, and relaxed with its cell in r²SCAN (our DFT code). The gap with vibrations is from one snapshot, so its difference from the gap at rest is noisy. A gap is at Γ. It passes over one filled level for every 20 anions, and up to as many empty ones that are spread over fewer than ten atoms. The optical permittivity is from r²SCAN in VASP.", "check_against_measurements": {"summary": "Barriers for holes were compared with 18 photoemission values from three groups, mostly of simple oxides on GaN. A change of insulator within one group's values was 0.63 eV off, against 1.03 eV for predicting no change, but among the metal oxides alone it was hardly better than predicting no change. Barriers for electrons failed the same check (1.6 eV off, no better than no change), and oxynitrides, the interface's own dipole and the other properties are unchecked.", "properties": {"barrier for holes": {"bar": "missed, with an error in a change of 0.63 eV, where 0.5 was allowed and predicting no change gives 1.03", "least_change_taken_as_resolved": "0.65 eV"}}, "failed": {"barrier for electrons": "an error in a change of 1.63 eV, against a bar of 0.50 and 1.60 for predicting no change"}}, "caveats": ["By our own rule, a cell is partly crystallised if its cations' strongest Bragg peak is over half a perfect crystal's. Glassy ones have 0.15 to 0.4 of it, and some lie between.", "The hybrid's gaps of these glasses can miss those of real films by about 2 eV either way. Silica's is 9.9 eV against a measured 8.9 (Afanas'ev and Stesmans, 2000), and MgO's barriers on GaN are 2.3 eV for holes and 0.1 for electrons, against a measured 1.2 and 2.8 (Supardan and colleagues, 2019)."], "caution": "Some of these results are doubtful; see the notes after them.", "quench_ps": 14.4, "partly_crystallised": false, "density_g_cm3": 4.686, "optical_permittivity_zz": 3.853, "gap_ev": {"r2scan": 2.16, "hse06": 3.058, "dielectric_dependent_pbe0": 3.879, "dielectric_dependent_pbe0_with_vibrations": 3.705}, "cations": {"Al": {"anions_around": 4.636, "median_bond_angstrom": 1.8}, "Sn": {"anions_around": 5.227, "median_bond_angstrom": 2.084}}, "largest_force_left_ev_angstrom": 0.055, "structure_from_learned_potential": {"lattice_angstrom": [[11.635, 0.0, 0.0], [0.0, 11.635, 0.0], [0.0, 0.0, 11.635]], "sites_fractional": [["O", 0.3029, 0.0989, 0.7192], ["Al", 0.6289, 0.7619, 0.4822], ["O", 0.1791, 0.5599, 0.9827], ["O", 0.9553, 0.6766, 0.9693], ["Al", 0.7854, 0.6684, 0.2963], ["O", 0.3484, 0.8831, 0.8492], ["Al", 0.8899, 0.0368, 0.9416], ["O", 0.0199, 0.6693, 0.5446], ["O", 0.268, 0.0874, 0.4689], ["Al", 0.3757, 0.1748, 0.2818], ["O", 0.6686, 0.3619, 0.4832], ["O", 0.1166, 0.2754, 0.7606], ["N", 0.5548, 0.674, 0.8166], ["O", 0.8698, 0.414, 0.0972], ["O", 0.5318, 0.7678, 0.119], ["O", 0.3443, 0.3207, 0.6338], ["O", 0.4111, 0.0243, 0.2724], ["O", 0.5139, 0.4733, 0.131], ["Sn", 0.5388, 0.6136, 0.9838], ["Sn", 0.896, 0.0586, 0.6322], ["O", 0.1052, 0.6767, 0.7479], ["O", 0.7915, 0.1873, 0.1587], ["O", 0.5038, 0.0486, 0.5392], ["O", 0.7583, 0.7772, 0.3957], ["O", 0.0789, 0.0606, 0.6306], ["Al", 0.1579, 0.0025, 0.5161], ["Sn", 0.9548, 0.2482, 0.1114], ["O", 0.1449, 0.7741, 0.9636], ["Al", 0.2243, 0.3545, 0.1658], ["Al", 0.6186, 0.985, 0.6246], ["O", 0.6892, 0.3627, 0.2742], ["Sn", 0.4665, 0.8047, 0.7423], ["O", 0.392, 0.6433, 0.2793], ["Al", 0.5203, 0.7194, 0.2632], ["Sn", 0.841, 0.5609, 0.9185], ["O", 0.2964, 0.4478, 0.7995], ["N", 0.6397, 0.4298, 0.7566], ["Sn", 0.4616, 0.383, 0.7595], ["O", 0.0674, 0.0459, 0.4034], ["Sn", 0.1205, 0.1129, 0.791], ["O", 0.076, 0.3705, 0.1493], ["O", 0.8187, 0.5318, 0.3541], ["O", 0.8499, 0.0207, 0.314], ["Sn", 0.5601, 0.0042, 0.3699], ["O", 0.9353, 0.3081, 0.3098], ["Sn", 0.9818, 0.7918, 0.0955], ["O", 0.5986, 0.8274, 0.617], ["Al", 0.0867, 0.6379, 0.8958], ["N", 0.6394, 0.6104, 0.5201], ["Al", 0.4654, 0.3392, 0.0567], ["Sn", 0.2015, 0.6913, 0.5995], ["O", 0.6944, 0.9698, 0.4805], ["O", 0.307, 0.8517, 0.0789], ["O", 0.9625, 0.849, 0.3601], ["N", 0.7252, 0.3486, 0.7441], ["Sn", 0.8012, 0.3265, 0.582], ["Al", 0.2463, 0.6971, 0.0643], ["O", 0.5052, 0.208, 0.7871], ["O", 0.0796, 0.5252, 0.339], ["O", 0.8981, 0.666, 0.1937], ["O", 0.1461, 0.3232, 0.4674], ["O", 0.1993, 0.0374, 0.9204], ["Al", 0.6605, 0.5019, 0.401], ["Sn", 0.3778, 0.1651, 0.5657], ["O", 0.4347, 0.2314, 0.4121], ["N", 0.4812, 0.0583, 0.0079], ["O", 0.0708, 0.9097, 0.1681], ["Sn", 0.4114, 0.0551, 0.8475], ["O", 0.3098, 0.3577, 0.0412], ["O", 0.137, 0.4871, 0.6264], ["Al", 0.0052, 0.8104, 0.4963], ["Sn", 0.6914, 0.4062, 0.1108], ["Al", 0.229, 0.6012, 0.3005], ["N", 0.875, 0.1861, 0.51], ["O", 0.6154, 0.9862, 0.1946], ["O", 0.5133, 0.447, 0.3718], ["O", 0.1702, 0.6803, 0.1901], ["O", 0.5332, 0.8259, 0.3733], ["O", 0.5308, 0.9697, 0.7556], ["Al", 0.5671, 0.3025, 0.3638], ["Sn", 0.6383, 0.1215, 0.0863], ["Al", 0.2345, 0.8951, 0.9515], ["Sn", 0.6509, 0.5973, 0.6884], ["O", 0.6362, 0.1622, 0.3524], ["O", 0.3703, 0.6245, 0.0048], ["O", 0.949, 0.0416, 0.7975], ["Sn", 0.9744, 0.5634, 0.6773], ["O", 0.2374, 0.2257, 0.2492], ["N", 0.7016, 0.5562, 0.0173], ["O", 0.6378, 0.6251, 0.282], ["O", 0.7254, 0.0814, 0.6932], ["O", 0.2337, 0.5935, 0.4581], ["O", 0.3566, 0.7384, 0.6331], ["O", 0.4695, 0.256, 0.192], ["Al", 0.2092, 0.3725, 0.6993], ["Al", 0.8241, 0.9109, 0.4166], ["Al", 0.3077, 0.4866, 0.9482], ["Sn", 0.8056, 0.1872, 0.3372], ["O", 0.9891, 0.5067, 0.843], ["O", 0.8969, 0.9026, 0.5597], ["O", 0.8886, 0.9083, 0.0129], ["O", 0.7401, 0.082, 0.9406], ["N", 0.615, 0.2795, 0.006], ["O", 0.9148, 0.4498, 0.5684], ["O", 0.9696, 0.1647, 0.9692], ["Al", 0.1285, 0.4719, 0.4725], ["Al", 0.0004, 0.9834, 0.2773], ["O", 0.466, 0.4428, 0.9269], ["O", 0.0262, 0.1306, 0.2154], ["Al", 0.4331, 0.4978, 0.2601], ["Sn", 0.6759, 0.2002, 0.8322], ["Sn", 0.0946, 0.2116, 0.3554], ["Sn", 0.4559, 0.9279, 0.1191], ["O", 0.149, 0.8508, 0.5303], ["Sn", 0.9474, 0.4819, 0.2461], ["O", 0.2855, 0.4614, 0.2524], ["O", 0.8163, 0.6181, 0.7514]]}, "structure_after_r2scan": {"lattice_angstrom": [[11.809, 0.116, 0.183], [0.116, 11.588, 0.193], [0.183, 0.193, 11.292]], "sites_fractional": [["O", 0.2912, 0.0745, 0.7183], ["Al", 0.6367, 0.7323, 0.4513], ["O", 0.1803, 0.5785, 0.9803], ["O", 0.955, 0.7046, 0.9703], ["Al", 0.7733, 0.6573, 0.2746], ["O", 0.345, 0.8795, 0.8726], ["Al", 0.8904, 0.0315, 0.9488], ["O", 0.0206, 0.6768, 0.5357], ["O", 0.2821, 0.0891, 0.4669], ["Al", 0.3466, 0.1634, 0.3217], ["O", 0.7281, 0.332, 0.4807], ["O", 0.1109, 0.27, 0.7636], ["N", 0.56, 0.6756, 0.8254], ["O", 0.875, 0.4235, 0.0777], ["O", 0.5241, 0.7666, 0.1144], ["O", 0.3264, 0.3125, 0.634], ["O", 0.4101, 0.0272, 0.2703], ["O", 0.5013, 0.4836, 0.1412], ["Sn", 0.5352, 0.6054, 0.9956], ["Sn", 0.9099, 0.04, 0.6219], ["O", 0.0962, 0.6993, 0.7459], ["O", 0.7914, 0.2124, 0.1478], ["O", 0.5047, 0.0253, 0.5359], ["O", 0.7672, 0.7729, 0.3703], ["O", 0.0878, 0.0454, 0.6265], ["Al", 0.1732, 0.9971, 0.5056], ["Sn", 0.9587, 0.2564, 0.0998], ["O", 0.1421, 0.7942, 0.9752], ["Al", 0.2212, 0.3538, 0.1781], ["Al", 0.6233, 0.9517, 0.6103], ["O", 0.6744, 0.3626, 0.2756], ["Sn", 0.4431, 0.7892, 0.7679], ["O", 0.38, 0.6437, 0.2862], ["Al", 0.5046, 0.7195, 0.2629], ["Sn", 0.8468, 0.5824, 0.9422], ["O", 0.2896, 0.4499, 0.7998], ["N", 0.6865, 0.4503, 0.8041], ["Sn", 0.4523, 0.4022, 0.7317], ["O", 0.0844, 0.0341, 0.3893], ["Sn", 0.1187, 0.1054, 0.7924], ["O", 0.0766, 0.3798, 0.1416], ["O", 0.8079, 0.5205, 0.3328], ["O", 0.8584, 0.0354, 0.3045], ["Sn", 0.5573, 0.0008, 0.3628], ["O", 0.9262, 0.316, 0.3022], ["Sn", 0.9998, 0.792, 0.1224], ["O", 0.6285, 0.7963, 0.5986], ["Al", 0.0857, 0.6622, 0.8987], ["N", 0.6556, 0.5846, 0.5222], ["Al", 0.4571, 0.3493, 0.0682], ["Sn", 0.1996, 0.6873, 0.5989], ["O", 0.6962, 0.9653, 0.4594], ["O", 0.3056, 0.8578, 0.1019], ["O", 0.9731, 0.8476, 0.3163], ["N", 0.7491, 0.3785, 0.8212], ["Sn", 0.856, 0.3184, 0.6019], ["Al", 0.2489, 0.7086, 0.0588], ["O", 0.4911, 0.1768, 0.7411], ["O", 0.0705, 0.5316, 0.3366], ["O", 0.9009, 0.6568, 0.1852], ["O", 0.1203, 0.33, 0.4793], ["O", 0.201, 0.0531, 0.9349], ["Al", 0.6711, 0.468, 0.409], ["Sn", 0.3892, 0.1556, 0.5864], ["O", 0.4373, 0.2232, 0.4282], ["N", 0.4854, 0.0609, 0.9969], ["O", 0.0955, 0.9352, 0.147], ["Sn", 0.4096, 0.0409, 0.8419], ["O", 0.3046, 0.3655, 0.0464], ["O", 0.1333, 0.4989, 0.6406], ["Al", 0.0195, 0.8116, 0.4627], ["Sn", 0.7006, 0.3912, 0.1046], ["Al", 0.2153, 0.6, 0.302], ["N", 0.9092, 0.1772, 0.4944], ["O", 0.6153, 0.9799, 0.1841], ["O", 0.5135, 0.4362, 0.3878], ["O", 0.1589, 0.6924, 0.189], ["O", 0.5295, 0.8219, 0.372], ["O", 0.5285, 0.9388, 0.7456], ["Al", 0.5392, 0.2918, 0.3322], ["Sn", 0.6416, 0.1197, 0.0731], ["Al", 0.193, 0.9295, 0.025], ["Sn", 0.662, 0.6382, 0.6848], ["O", 0.628, 0.1599, 0.3311], ["O", 0.3684, 0.6359, 0.9951], ["O", 0.9533, 0.0247, 0.7985], ["Sn", 0.9714, 0.5814, 0.6829], ["O", 0.2201, 0.2299, 0.2741], ["N", 0.7008, 0.5631, 0.0375], ["O", 0.625, 0.6349, 0.2974], ["O", 0.7394, 0.027, 0.6761], ["O", 0.2207, 0.5905, 0.4589], ["O", 0.3525, 0.7173, 0.6486], ["O", 0.4387, 0.2733, 0.2157], ["Al", 0.2024, 0.3723, 0.7042], ["Al", 0.8234, 0.9106, 0.3915], ["Al", 0.306, 0.4941, 0.9468], ["Sn", 0.7914, 0.2052, 0.347], ["O", 0.9856, 0.523, 0.8529], ["O", 0.9083, 0.8973, 0.5268], ["O", 0.8986, 0.9191, 0.0546], ["O", 0.7432, 0.0697, 0.936], ["N", 0.5985, 0.2828, 0.023], ["O", 0.9392, 0.4702, 0.5543], ["O", 0.9696, 0.1608, 0.962], ["Al", 0.0916, 0.4789, 0.4856], ["Al", 0.0077, 0.0017, 0.2582], ["O", 0.4645, 0.45, 0.927], ["O", 0.0319, 0.1467, 0.2099], ["Al", 0.4239, 0.4957, 0.2798], ["Sn", 0.679, 0.1652, 0.7815], ["Sn", 0.0651, 0.2132, 0.3764], ["Sn", 0.4559, 0.9316, 0.1141], ["O", 0.1607, 0.844, 0.5075], ["Sn", 0.9506, 0.4822, 0.2372], ["O", 0.2784, 0.4644, 0.2593], ["O", 0.8188, 0.6408, 0.7586]]}, "notes_on_the_results": {"known_limit": "Against 12 measured cases on GaN and SiC, ten of this method's conduction edges were within about 0.8 eV, as often high as low. MgO's was about 3 eV too low, and that of an oxide of Al and Ti 1.5 eV too high. So a change in the barrier for electrons between insulators was no better than predicting none. "}, "run_times": ["r²SCAN and HSE06 on the channel's crystal in our DFT code (8 atoms): 8 s on 16 vCPUs (Intel Xeon).", "melt, quench and vibrations of the glass with PET-MAD, 6 runs (117 atoms): 1,388 to 1,760 s each on 4 vCPUs (AMD EPYC, Intel Xeon).", "r²SCAN relaxation of the glass in our DFT code, 6 runs (117 atoms): 97 to 1,505 s each on 16 vCPUs (AMD EPYC, Intel Xeon).", "levels of the glass in our DFT code, once with HSE06 and twice with dielectric-dependent PBE0, 6 runs (117 atoms): 240 to 433 s each on 16 vCPUs (AMD EPYC).", "melt and quench of the insulator on the channel with PET-MAD, 10 runs (286 atoms): 706 to 1,508 s each on 16 vCPUs (AMD EPYC, Intel Xeon).", "r²SCAN relaxation of the stack in our DFT code, 10 runs (382 atoms): 201 to 907 s each on 16 vCPUs (AMD EPYC, Intel Xeon)."]}